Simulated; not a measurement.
{"formula": "Ba2AgHfS5", "space_group": "Cmc2_1", "property": "band gap", "method": {"name": "HSE06, without phonons or spin–orbit coupling", "program": "dft", "known_error": "In our tests HSE06 closed several narrow gaps, of up to 0.3 eV, and an optical one of 0.75 eV. A zero can also be false where the real crystal has a lower symmetry."}, "notes": ["The calculation keeps the crystal's symmetry, so it could miss a gap that needs orbitals or charges to order, or atoms to pair."], "values": {"band_gap_eV": 0.0}, "structure": {"cell": {"a": 3.905, "b": 18.152, "c": 12.642}, "sites": [["Ag", "4a", 0, 0.0391, 0], ["Ba", "4a", 0, 0.3708, 0.1383], ["Ba", "4a", 0, 0.3833, 0.7548], ["Hf", "4a", 0, 0.2896, 0.438], ["S", "4a", 0, -0.0028, 0.1782], ["S", "4a", 0, 0.1539, 0.4436], ["S", "4a", 0, 0.1986, 0.0739], ["S", "4a", 0, 0.2114, 0.8035], ["S", "4a", 0, 0.4327, 0.3966]], "relaxed_in": "r²SCAN+rVV10", "starting_structure": "a calculated one from the Alexandria database"}, "ground_state": {"method": "r²SCAN+rVV10", "program": "dft", "energy_above_hull_meV_per_atom": 98, "band_gap_eV": 0.0, "band_gap_with_spin_orbit_eV": 0.0, "magnetic_order": "none"}, "run_times": {"this_property": ["HSE06 single point with band energies (18 atoms, 60 k-points, bands at 8 k-points): 50 s on 32 vCPUs (AMD EPYC).", "HSE06 single point (18 atoms, 60 k-points): 39 s on 32 vCPUs (AMD EPYC).", "Together these used 47 vCPU-minutes."]}}